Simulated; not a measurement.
{"title": "Li dissolved in TaSi₂", "series": ["Guests in TaSi₂, between the sites", "Guests in TaSi₂, on the Si site", "Guests in TaSi₂, on the Ta site", "Li in silicides, between the sites", "Li in silicides, on a metal's site", "Li in silicides, on a non-metal's site"], "method": "Plane-wave PAW DFT in our DFT code, in a neutral periodic cell of the ideal crystal, of fixed size, at 0 K, with no zero-point energy or spin–orbit coupling. The learned potential PET-OMat-S 1.0 proposed starting structures, and gives none of the values. r²SCAN relaxed them with quicker settings: a 2×2×2 k-mesh, a smearing of 0.2 eV, coarser grids, larger cores for a host's late metals, and plane waves that fade out around 390 eV. r²SCAN's energies are single points at those structures, on a 5×5×5 mesh (interpolated from a coarser one) with that cutoff at 390 eV and a search for lower electronic and magnetic states, and are extrapolated from a smearing of 0.1 eV to none. PBEsol, RPBE and optB86b-vdW gave single points on the coarse mesh, with spin only where r²SCAN has moments and with those structures stretched to each one's own lattice, and take r²SCAN's correction for the mesh. Tantalum has 13 valence electrons.", "definitions": "A solution energy is that of putting one guest atom in the crystal, and is positive where that costs energy. The guest comes from body-centred cubic Li. A removed host atom goes to a reservoir at either of two limits. Each is where the host meets that pure element (body-centred cubic Ta; diamond-cubic Si) or, if that comes first, where the other element's vacancies cost nothing. Each method has its own limits, which are named as in r²SCAN. These are outer bounds, which ignore antisites, the host's other compounds and any that the guest would form. A relaxation volume is by how much the defect would swell the crystal at a fixed shape (which the bulk modulus also assumes), from the cell's pressure. The strain energy is roughly what that swelling would take off the solution energy, and hasn't been taken off. A route's highest saddle includes the making of any vacancy, and so is its activation energy in equilibrium, along its easiest direction. Routes and sites that aren't listed aren't compared, and may be lower.", "known_errors": "These solution energies haven't been checked against measurements. Interstitials' barriers in compounds haven't been checked against measurements. In compounds, activation energies were on average 51% off the measured ones, and 9 of 10 were too high. That misses our mark for the values. In tests, a final mesh 1.6 times as dense moved 9 solution energies by 0.03 eV on average (0.9% of their size, and 0.06 eV at most). Cells of twice the size moved 15 solution energies by 0.05 eV on average (1.4% of their size, and 0.19 eV at most). VASP in our DFT code's place moved 9 solution energies by 0.01 eV on average (0.3% of their size, and 0.03 eV at most).", "doubts": ["Some of these results are doubtful; see the notes after them."], "host": {"name": "TaSi₂", "structure": "CrSi₂ type", "space_group": "P6_222 (180)", "r²SCAN lattice constants, Å": [4.777, 4.777, 6.556], "r²SCAN bulk modulus, GPa": 196, "supercell": "162 sites, at least 13.11 Å from their images", "formation energy, eV per atom": {"r²SCAN": -0.46, "PBEsol": -0.58, "RPBE": -0.44, "optB86b-vdW": -0.45}, "r²SCAN mean Bader charges, e": {"Ta": 0.94, "Si": -0.47}, "r²SCAN chemical potentials, in eV from the pure elements'": {"Ta-rich": {"Ta": 0.0, "Si": -0.69}, "Si-rich": {"Ta": -1.38, "Si": 0.0}}}, "sites": {"on the Ta site": {"solution energy, eV": {"against pure Ta": {"r²SCAN": 2.29, "PBEsol": 2.13, "RPBE": 2.0, "optB86b-vdW": 1.99}, "Ta-rich": {"r²SCAN": 2.29, "PBEsol": 2.13, "RPBE": 2.0, "optB86b-vdW": 1.99}, "Si-rich": {"r²SCAN": 0.91, "PBEsol": 0.38, "RPBE": 0.67, "optB86b-vdW": 0.63}}, "agreement": "r²SCAN, PBEsol, RPBE and optB86b-vdW put its value against pure Ta from 1.99 to 2.29 eV, a spread of 13% of r²SCAN's value.", "in r²SCAN": {"guest's nearest atoms' distances, Å": {"Si": [2.55, 2.55, 2.55, 2.55, 2.68, 2.68, 2.68, 2.68, 2.84, 2.84], "Ta": [3.25, 3.25, 3.25, 3.25]}, "guest's Bader charge, e": 0.85, "guest's Bader volume, Å³": 3.0, "guest's moment, μB": 0.0, "relaxation volume, Å³": -0.8, "those distances in the perfect crystal, Å": {"Si": [2.6, 2.6, 2.6, 2.6, 2.72, 2.72, 2.72, 2.72, 2.83, 2.83], "Ta": [3.24, 3.24, 3.24, 3.24]}, "guest's distance from the site, Å": 0.0, "largest move of a host atom, Å": 0.1, "strain energy of the fixed cell, eV": 0.0, "atoms around the guest (x y z from it, Å)": "Si -1.16 0.65 -2.17; Si 1.16 -0.65 -2.17; Si -1.15 -0.65 2.18; Si 1.15 0.65 2.18; Si 2.36 -1.28 0.02; Si -2.36 1.28 0.02; Si -2.36 -1.28 -0.01; Si 2.36 1.28 -0.01; Si 0.00 -2.84 0.00; Si 0.00 2.84 0.00; Ta -1.19 -2.07 -2.20; Ta 1.19 2.07 -2.20; Ta -1.19 2.07 2.21; Ta 1.19 -2.08 2.21"}}, "on the Si site": {"solution energy, eV": {"against pure Si": {"r²SCAN": 0.82, "PBEsol": 1.06, "RPBE": 0.74, "optB86b-vdW": 0.77}, "Ta-rich": {"r²SCAN": 0.13, "PBEsol": 0.19, "RPBE": 0.07, "optB86b-vdW": 0.09}, "Si-rich": {"r²SCAN": 0.82, "PBEsol": 1.06, "RPBE": 0.74, "optB86b-vdW": 0.77}}, "agreement": "r²SCAN, PBEsol, RPBE and optB86b-vdW put its value against pure Si from 0.74 to 1.06 eV, a spread of 39% of r²SCAN's value.", "in r²SCAN": {"guest's nearest atoms' distances, Å": {"Si": [2.51, 2.51, 2.63, 2.68, 2.68, 3.14, 3.14, 3.21, 3.22], "Ta": [2.67, 2.67, 2.81, 2.81, 2.84]}, "guest's Bader charge, e": 0.82, "guest's Bader volume, Å³": 2.8, "guest's moment, μB": 0.0, "relaxation volume, Å³": 2.0, "those distances in the perfect crystal, Å": {"Si": [2.55, 2.55, 2.62, 2.83, 2.83, 3.15, 3.15], "Ta": [2.6, 2.6, 2.72, 2.72, 2.83]}, "guest's distance from the site, Å": 0.07, "largest move of a host atom, Å": 0.11, "strain energy of the fixed cell, eV": 0.0, "atoms around the guest (x y z from it, Å)": "Si -0.06 -1.31 -2.14; Si -1.17 0.60 2.14; Si -2.28 -1.32 0.00; Ta -0.01 1.41 -2.26; Ta 1.22 -0.71 2.26; Si 0.05 2.68 0.00; Si 2.35 -1.29 0.00; Ta -2.43 1.40 0.01; Ta 0.00 -2.81 -0.01; Ta 2.46 1.42 0.00; Si -1.17 -1.96 2.15; Si -2.29 -0.03 -2.15; Si 2.38 -0.02 -2.16; Si 1.17 2.08 2.16"}}, "added, as an interstitial": {"solution energy, eV": {"r²SCAN": 2.72, "PBEsol": 2.67, "RPBE": 2.67, "optB86b-vdW": 2.59}, "agreement": "r²SCAN, PBEsol, RPBE and optB86b-vdW put it from 2.59 to 2.72 eV, a spread of 5% of r²SCAN's value.", "in r²SCAN": {"form": "The guest lies off the sites, 1.79 Å from the nearest.", "guest's nearest atoms' distances, Å": {"Si": [2.07, 2.07, 2.07, 2.07], "Ta": [2.62, 2.62, 2.62, 2.62]}, "guest's Bader charge, e": 0.75, "guest's Bader volume, Å³": 2.2, "guest's moment, μB": 0.0, "relaxation volume, Å³": 9.4, "atoms around the guest (x y z from it, Å)": "Si -1.47 0.76 1.25; Si 1.47 -0.75 1.25; Si -1.47 -0.76 -1.25; Si 1.47 0.76 -1.25; Ta 1.21 2.06 1.09; Ta -1.21 -2.06 1.09; Ta 1.21 -2.06 -1.09; Ta -1.21 2.06 -1.09; Ta 0.00 0.00 3.26; Ta 0.00 0.00 -3.26", "strain energy of the fixed cell, eV": 0.02}}}, "compared": {"Ta-rich": {"lowest of these sites": {"r²SCAN": "Si site", "PBEsol": "Si site", "RPBE": "Si site", "optB86b-vdW": "Si site"}, "each route's highest saddle over the guest on its lowest site, eV": {"as an interstitial": {"r²SCAN": 3.9, "PBEsol": 3.84, "RPBE": 3.81, "optB86b-vdW": 3.77}, "by Si vacancies": {"r²SCAN": 2.12, "PBEsol": 2.26, "RPBE": 1.9, "optB86b-vdW": 2.0}}, "lowest of these routes": {"r²SCAN": "by Si vacancies", "PBEsol": "by Si vacancies", "RPBE": "by Si vacancies", "optB86b-vdW": "by Si vacancies"}}, "Si-rich": {"lowest of these sites": {"r²SCAN": "Si site", "PBEsol": "Ta site", "RPBE": "Ta site", "optB86b-vdW": "Ta site"}, "each route's highest saddle over the guest on its lowest site, eV": {"as an interstitial": {"r²SCAN": 3.22, "PBEsol": 3.64, "RPBE": 3.21, "optB86b-vdW": 3.23}, "by Si vacancies": {"r²SCAN": 2.81, "PBEsol": 3.81, "RPBE": 2.64, "optB86b-vdW": 2.82}}, "lowest of these routes": {"r²SCAN": "by Si vacancies", "PBEsol": "as an interstitial", "RPBE": "by Si vacancies", "optB86b-vdW": "by Si vacancies"}}}, "notes_on_the_results": {"doubts": ["The route by Si vacancies has doubts, which its own record lists."]}, "run_times": ["r²SCAN relaxation of the perfect supercell, in our DFT code (162 atoms): 145 s on 16 vCPUs (AMD EPYC).", "r²SCAN single points at the full cutoff, on the fine mesh with a search for lower electronic states, and on the coarse mesh, in our DFT code, 6 runs (162 to 163 atoms): 309 to 557 s each on 32 vCPUs (AMD EPYC).", "single points in PBEsol, RPBE, optB86b-vdW, in our DFT code, 4 runs (162 to 163 atoms): 167 to 725 s each on 8 vCPUs (AMD EPYC).", "relaxations of a reference crystal or molecule in each functional, in our DFT code, 8 runs (1 to 9 atoms): 5 to 43 s each on 8 vCPUs (AMD EPYC).", "a search for single sites' forms with the learned potential PET-OMat-S 1.0, which only proposes structures, 2 runs (162 atoms): 59 to 115 s each on 4 vCPUs (AMD EPYC).", "r²SCAN relaxations of one site, in our DFT code, 2 runs (162 atoms): 141 to 198 s each on 8 vCPUs (AMD EPYC).", "a search for forms and paths with the learned potential PET-OMat-S 1.0, which only proposes structures (163 atoms): 1,117 s on 8 vCPUs (AMD EPYC).", "a stretch of the search for the lowest path, which is many r²SCAN relaxations and elastic bands, in our DFT code, 3 runs (163 atoms): 3 to 3,494 s each on 16 vCPUs (AMD EPYC)."]}